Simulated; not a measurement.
{"title": "Diffusion of Hf through hexagonal NbN, by Nb vacancies", "series": ["Guests in hexagonal NbN, on the Nb site", "Hf in conducting nitrides, on a metal's site"], "method": "Plane-wave PAW DFT in our DFT code, in a neutral periodic cell of the ideal crystal, of fixed size, at 0 K, with no zero-point energy or spin–orbit coupling. The learned potential PET-OMat-S 1.0 proposed starting structures, and gives none of the values. r²SCAN relaxed them with quicker settings: a 2×2×2 k-mesh, a smearing of 0.2 eV, coarser grids, larger cores for a host's late metals, and plane waves that fade out around 390 eV. r²SCAN's energies are single points at those structures, on a 6×6×6 mesh (interpolated from a coarser one) with that cutoff at 510 eV and a search for lower electronic and magnetic states, and are extrapolated from a smearing of 0.1 eV to none. PBEsol, RPBE and optB86b-vdW gave single points on the coarse mesh, with spin only where r²SCAN has moments and with those structures stretched to each one's own lattice, and take r²SCAN's correction for the mesh.", "search": "The potential found 6 forms and tried 33 paths between them. r²SCAN then made 7 relaxations, screened the saddles that could matter by single points, and made 5 climbing-image elastic bands, from bent starts. No saddle's vibrations were calculated. The search allows one vacancy, within 5.2 Å of the guest, and at most one host atom on a wrong site, so it leaves out clusters of vacancies. This is diffusion through the perfect lattice, while in a real film grain boundaries are often much faster.", "definitions": "The migration barrier is the highest saddle of the lowest path found on which the guest can travel without end, over the defect's lowest form. The pair has to travel as a whole, so the vacancy must also get round the guest, or leave it and come back. A binding energy is positive where the two attract. The activation energies are the highest saddle over the lone guest on its site, with and without the cost of making the vacancy, and hold at low temperature while few guests are paired. But where a vacancy costs less than the binding energy, most guests on these sites are paired in equilibrium, so the one with equilibrium vacancies counts from the pair, and equals the migration barrier. Clusters aren't allowed for. A guest that prefers another sort of site has to pay that difference too. A removed host atom goes to a reservoir at either of two limits. Each is where the host meets that pure element (body-centred cubic Nb; N₂ gas) or, if that comes first, where the other element's vacancies cost nothing. Each method has its own limits, which are named as in r²SCAN. These are outer bounds, which ignore antisites, the host's other compounds and any that the guest would form. A relaxation volume is by how much the defect would swell the crystal at a fixed shape (which the bulk modulus also assumes), and directions are on the conventional cell's three axes.", "known_errors": "Against measurements, the main method's activation energies with equilibrium vacancies, taken at a pure element's chemical potential or midway between the two and not at these records' narrower limits, were 51% off on average (2.25 eV, and at worst 101% too high, for Mo in MoSi₂) for 10 cases in TiC, ZrC, NbC, NiAl, MoSi₂, TiSi₂, CoSi₂ and TiN, and 9 were too high. That misses our mark for the values. The other functionals erred alike. The cell's size and the search's limits explain a part. The rest, which wasn't tested, is probably that real samples are off stoichiometry, and diffuse by clusters of defects or along boundaries. So diffusion in a real film may be many decades faster. The barrier wasn't checked apart from the other terms. In tests, a final mesh 1.6 times as dense moved 9 barriers by 0.01 eV on average (0.4% of their size, and 0.03 eV at most), and 21 vacancies' formation energies by 0.03 eV on average (1.4% of their size, and 0.13 eV at most). Cells of twice the size moved 14 barriers by 0.09 eV on average (3.0% of their size, and 0.39 eV at most), and 12 vacancies' formation energies by 0.07 eV on average (2.3% of their size, and 0.29 eV at most). VASP in our DFT code's place moved 7 barriers by 0.01 eV on average (0.3% of their size, and 0.02 eV at most), and 4 vacancies' formation energies by 0.01 eV on average (0.3% of their size, and 0.02 eV at most). The search can miss a lower path or form. Of 53 routes that a test searched again, twice as hard and with other potentials, 4 ended with a saddle or a resting form over 0.1 eV lower, and 2 with one that much higher, by up to 23% of the barrier. Binding energies are less sure in proportion. The denser mesh moved 7 of them by 0.03 eV on average (9% of their size, and 0.06 eV at most), and the larger cells moved 10 by 0.04 eV (10%, and 0.14 eV at most).", "host": {"name": "hexagonal NbN", "structure": "WC type", "space_group": "P-6m2 (187)", "r²SCAN lattice constants, Å": [2.953, 2.953, 2.876], "r²SCAN bulk modulus, GPa": 332, "supercell": "128 sites, at least 11.5 Å from their images", "formation energy, eV per atom": {"r²SCAN": -1.33, "PBEsol": -1.33, "RPBE": -0.95, "optB86b-vdW": -1.34}, "r²SCAN mean Bader charges, e": {"Nb": 1.59, "N": -1.59}, "r²SCAN chemical potentials, in eV from the pure elements'": {"Nb-rich": {"Nb": 0.0, "N": -2.66}, "N-rich": {"Nb": -2.66, "N": 0.0}}}, "values": {"migration barrier, eV": {"r²SCAN": 3.12, "PBEsol": 3.14, "RPBE": 2.95, "optB86b-vdW": 3.08}, "vacancy's formation energy, eV": {"against pure Nb": {"r²SCAN": 3.69, "PBEsol": 3.69, "RPBE": 3.07, "optB86b-vdW": 3.71}, "Nb-rich": {"r²SCAN": 3.69, "PBEsol": 3.69, "RPBE": 3.07, "optB86b-vdW": 3.71}, "N-rich": {"r²SCAN": 1.03, "PBEsol": 1.03, "RPBE": 1.17, "optB86b-vdW": 1.04}}, "activation energy with equilibrium vacancies, eV": {"Nb-rich": {"r²SCAN": 6.43, "PBEsol": 6.52, "RPBE": 5.69, "optB86b-vdW": 6.48}, "N-rich": {"r²SCAN": 3.78, "PBEsol": 3.86, "RPBE": 3.78, "optB86b-vdW": 3.81}}, "binding energy of the lowest pair, eV": {"r²SCAN": 0.38, "PBEsol": 0.31, "RPBE": 0.34, "optB86b-vdW": 0.31}, "activation energy at a fixed concentration of vacancies, eV": {"r²SCAN": 2.74, "PBEsol": 2.83, "RPBE": 2.61, "optB86b-vdW": 2.77}, "r²SCAN binding energy of a pair 5.11 Å apart, partly with the quicker settings, eV": 0.11, "the path's highest hop that moves the guest": {"in which": "the guest moves 2.85 Å", "its top over the lowest pair, eV": {"r²SCAN": 2.67, "PBEsol": 2.67, "RPBE": 2.52, "optB86b-vdW": 2.64}}, "directions": "That barrier is for travel within the (0 0 1) plane or any equivalent. A vacancy that goes further than 5.2 Å from the guest wasn't tried, and might open more directions at that barrier.", "migration barrier in all three dimensions (an upper bound), eV": {"r²SCAN": 3.33, "PBEsol": 3.31, "RPBE": 3.13, "optB86b-vdW": 3.26}, "agreement": "r²SCAN, PBEsol, RPBE and optB86b-vdW put the migration barrier from 2.95 to 3.14 eV, a spread of 6% of r²SCAN's value."}, "rates": {"about": "Each is log₁₀ of a rate in s⁻¹, as ν exp(−E/kT) with that functional's energy. ν is 4.4 THz, the frequency in a sine-shaped well of the limiting hop's r²SCAN height, length and mass. That leaves out the entropy and the number of equivalent hops, which can add two or more decades, and an error of 0.1 eV is 0.75 decades at 400 °C.", "one pair's passages over the highest saddle": {"100 °C": {"r²SCAN": -29.6, "PBEsol": -29.7, "RPBE": -27.2, "optB86b-vdW": -29.0}, "400 °C": {"r²SCAN": -10.8, "PBEsol": -10.8, "RPBE": -9.4, "optB86b-vdW": -10.4}, "800 °C": {"r²SCAN": -2.0, "PBEsol": -2.1, "RPBE": -1.2, "optB86b-vdW": -1.8}}}, "the lowest form, in r²SCAN": {"form": "The guest is on a site of Nb, 0.06 Å from its centre. Empty site: Nb (2.9 Å from the guest).", "guest's nearest atoms' distances, Å": {"N": [2.21, 2.21, 2.26, 2.26, 2.27, 2.27]}, "guest's Bader charge, e": 1.99, "guest's Bader volume, Å³": 11.1, "guest's moment, μB": 0.0, "relaxation volume, Å³": -2.9, "atoms around the guest (x y z from it, Å)": "N 1.34 -0.89 -1.50; N 1.34 -0.89 1.50; N -1.53 -0.82 1.45; N -1.53 -0.82 -1.45; N -0.03 1.75 -1.45; N -0.03 1.75 1.45; Nb 1.42 -2.50 0.00; Nb -0.05 0.02 2.88; Nb -0.05 0.02 -2.88; Nb -1.52 -2.54 0.00; Nb 1.47 2.61 0.00; Nb -1.52 2.59 0.00; Nb -3.01 0.04 0.00"}, "the highest saddle, in r²SCAN": {"on a hop in which": "an atom of Nb moves 2.87 Å", "that atom's nearest atoms' distances, Å": {"N": [1.99, 1.99, 2.42, 2.42, 2.49, 2.49], "Nb": [2.49]}, "guest's nearest atoms' distances, Å": {"N": [2.21, 2.21, 2.27, 2.27, 2.27, 2.27]}, "guest's Bader charge, e": 1.99, "guest's Bader volume, Å³": 11.0, "guest's moment, μB": -0.04, "relaxation volume, Å³": -0.4, "atoms around the guest (x y z from it, Å)": "N 1.33 -0.90 -1.52; N 1.33 -0.90 1.52; N -0.08 1.75 -1.44; N -0.08 1.75 1.44; N -1.53 -0.84 1.45; N -1.53 -0.84 -1.45; Nb -0.08 0.01 -2.88; Nb -0.08 0.01 2.88; Nb 1.41 -2.53 0.00; Nb 1.40 2.62 0.00; Nb -2.98 0.02 0.00; Nb -1.53 -2.56 0.00; Nb -1.56 2.59 0.00"}, "path": {"about": "Energies here are r²SCAN's with the quicker settings, over form A, which is the lowest with the final ones. These hops can be repeated without end, and each round advances the guest by 2.56 Å along [1 -1 0] on average.", "forms": {"A": {"energy, eV": 0.0, "form": "The guest is on a site of Nb, 0.06 Å from its centre. Empty site: Nb (2.9 Å from the guest)."}, "B": {"energy, eV": 0.27, "form": "The guest is on a site of Nb, 0.01 Å from its centre. Empty site: Nb (5.1 Å from the guest)."}}, "hops": [{"from": "A", "to": "B", "in which": "an atom of Nb moves 2.87 Å", "top, eV": 3.11}, {"from": "B", "to": "A", "in which": "an atom of Nb moves 2.87 Å", "top, eV": 3.11}, {"from": "A", "to": "A", "in which": "an atom of Nb moves 2.92 Å", "top, eV": 3.05}, {"from": "A", "to": "A", "in which": "the guest moves 2.85 Å", "top, eV": 2.68}]}, "run_times": ["r²SCAN relaxation of the perfect supercell, in our DFT code (128 atoms): 78 s on 16 vCPUs (AMD EPYC).", "r²SCAN single points at the full cutoff, on the fine mesh with a search for lower electronic states, and on the coarse mesh, in our DFT code, 2 runs (127 to 128 atoms): 542 to 914 s each on 16 vCPUs (AMD EPYC).", "single points in PBEsol, RPBE, optB86b-vdW, in our DFT code, 2 runs (127 to 128 atoms): 111 to 141 s each on 8 vCPUs (AMD EPYC).", "relaxations of a reference crystal or molecule in each functional, in our DFT code, 8 runs (1 to 2 atoms): 7 to 22 s each on 8 vCPUs (AMD EPYC).", "a search for forms and paths with the learned potential PET-OMat-S 1.0, which only proposes structures (127 atoms): 271 s on 8 vCPUs (Intel Xeon).", "a stretch of the search for the lowest path, which is many r²SCAN relaxations and elastic bands, in our DFT code (127 atoms): 141 s on one H100.", "r²SCAN single points at the full cutoff, on the fine mesh with a search for lower electronic states, and on the coarse mesh, in our DFT code, 6 runs (127 to 128 atoms): 48 to 113 s each on one H100.", "single points in PBEsol, RPBE, optB86b-vdW, in our DFT code, 2 runs (127 to 128 atoms): 13 to 101 s each on one H100.", "a search for single sites' forms with the learned potential PET-OMat-S 1.0, which only proposes structures, 2 runs (127 to 128 atoms): 84 to 329 s each on 4 vCPUs (AMD EPYC).", "r²SCAN relaxations of one site, in our DFT code, 2 runs (127 to 128 atoms): 71 to 106 s each on 8 vCPUs (AMD EPYC, AMD EPYC 9755)."]}